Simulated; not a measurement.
{"formula": "Sr2AlGeP", "space_group": "P2_1/m", "property": "spin–orbit splittings at the band edges", "method": {"name": "r²SCAN with spin–orbit coupling", "program": "dft", "known_error": "In our tests on 11 semiconductors with no atom heavier than tellurium, r²SCAN's split-off energies were typically 5% under the measured ones (in Carrier and Wei, arXiv:cond-mat/0403409), while its gaps are usually too narrow, and its spin splittings have had only one test against measurement (Sakano et al., arXiv:1205.3005)."}, "notes": ["The bands, and so the gap, were made self-consistent with spin–orbit coupling, with no atom moved.", "The crystal has an inversion, which with time reversal keeps every level twofold, so no band's spins are split.", "Coordinates of k are in the reciprocal axes of the conventional cell."], "caution": "The crystal's structure or ground state is in some doubt; see the notes after the results.", "structure": {"cell": {"a": 7.521, "b": 4.246, "c": 9.296, "beta": 107.16}, "sites": [["Sr", "2e", 0.176, 0.25, 0.4004], ["Sr", "2e", 0.2295, 0.25, 0.9625], ["Al", "2e", 0.5078, 0.25, 0.7311], ["Ge", "2e", 0.6812, 0.25, 0.3031], ["P", "2e", 0.8235, 0.25, 0.8238]], "relaxed_in": "r²SCAN+rVV10", "starting_structure": "a calculated one from the Alexandria database"}, "values": {"r²SCAN_gap_without_the_coupling_eV": 0.43, "r²SCAN_gap_with_the_coupling_eV": 0.42, "valence_top_at": "Γ", "conduction_bottom_at": "near k = (0.34, 0.46, −0.27)", "valence_spin_splitting_meV": 0, "valence_spin_splitting_coefficient_α_eV_Å": 0, "conduction_spin_splitting_meV": 0, "conduction_spin_splitting_coefficient_α_eV_Å": 0}, "ground_state": {"method": "r²SCAN+rVV10", "program": "dft", "energy_above_hull_meV_per_atom": 47, "magnetic_order": "none"}, "notes_on_the_results": {"notes": ["Without the coupling, neither edge is a threefold level that lies clear of the other bands, so no split-off energy is given.", "The remaining notes are on the crystal's structure and ground state.", "In r²SCAN+rVV10, a gap as narrow as this crystal's is often half the real one, or less."]}, "run_times": {"this_property": ["r²SCAN single point, 2 runs (10 atoms): 9 s (36 k-points) and 24 s (144 k-points) on 4 vCPUs (AMD EPYC).", "r²SCAN single point with band energies (10 atoms, 84 k-points, bands at 142 k-points): 16 s on 16 vCPUs (AMD EPYC).", "r²SCAN single point with band energies, 3 runs (10 atoms, 84 k-points): from 18 s to 19 s (both of those: bands at 30 k-points) on 4 vCPUs (AMD EPYC), summing to 55 s.", "r²SCAN+SOC single point with band energies (10 atoms, 48 k-points, with a search for the band edges over many further k-points): 13 s on 16 vCPUs (AMD EPYC).", "Together these used 14 vCPU-minutes."]}}